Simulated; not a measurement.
{"formula": "Y4Te3S", "space_group": "Cmmm", "property": "relaxed structure and formation energy", "method": {"name": "r²SCAN+rVV10", "program": "dft"}, "notes": ["A learned potential took the relaxation's first steps, and DFT finished it. No distortion of lower symmetry was looked for, except any that an order of spins or orbitals brings, so the crystal may be unstable against one.", "The values with spin–orbit coupling rest on a further run, with no atom moved. All the others leave it out.", "The hull is built from a list of measured and predicted phases of these elements, in the same method. Most of those were relaxed by a learned potential and then loosely by DFT, which in a few left the potential's cell as it was.", "In our tests the cohesive energies of 22 transition metals missed by 0.4 eV per atom on average, and a compound carries its elements' errors in proportion.", "The states at the Fermi level are averaged over about 0.1 eV.", "A label such as Y1 counts that element's sites, in the structure's order.", "The formation energy is relative to hcp Y (ferromagnetic in r²SCAN+rVV10, unlike the real metal; the moments lower that metal by about 40 meV per Y atom), trigonal Te and orthorhombic S₈.", "Our list of phases has no other structure of this formula, so none was compared."], "structure": {"cell": {"a": 8.584, "b": 12.045, "c": 4.183}, "sites": [["Y", "4g", 0.2125, 0, 0], ["Y", "4j", 0, 0.2245, 0.5], ["Te", "2c", 0.5, 0, 0.5], ["Te", "4e", 0.25, 0.25, 0], ["S", "2d", 0, 0, 0.5]], "relaxed_in": "r²SCAN+rVV10", "before_relaxation": {"source": "a calculated one from the Alexandria database", "space_group": "Cmmm", "cell": {"a": 8.644, "b": 12.134, "c": 4.203}, "sites": [["Y", "4g", 0.2123, 0, 0], ["Y", "4j", 0, 0.2235, 0.5], ["Te", "2c", 0.5, 0, 0.5], ["Te", "4e", 0.25, 0.25, 0], ["S", "2d", 0, 0, 0.5]]}}, "values": {"formation_energy_eV_per_atom": -1.726, "energy_above_hull_meV_per_atom": 54, "cohesive_energy_eV_per_atom": 5.22, "band_gap_eV": 0.0, "states_at_fermi_level_per_eV_per_atom": 0.37, "unenhanced_sommerfeld_coefficient_mJ_per_K2_per_mol_of_atoms": 0.88, "density_g_per_cm3": 5.92, "volume_Å3_per_atom": 27.03, "magnetic_order": "none", "formation_energy_with_spin_orbit_eV_per_atom": -1.72, "band_gap_with_spin_orbit_eV": 0.0, "states_at_fermi_level_with_spin_orbit_per_eV_per_atom": 0.37, "dimensions_of_bonding": 3, "is_polar": false, "nearest_neighbours_Å": {"Y–S": 2.7, "Y–Te": 3.01}, "neighbours": {"Y1": "2 S at 2.78 Å, 4 Te (2 at 3.03 and 2 at 3.23 Å) and 1 Y at 3.65 Å [YS₂Te₄ octahedron, angles 81 to 98°]", "Y2": "1 S at 2.70 Å and 5 Te (4 at 3.01 and 1 at 3.32 Å) [YSTe₅ octahedron, uneven bonds, angles 84 to 96°]", "Te1": "6 Y (4 at 3.23 and 2 at 3.32 Å)", "Te2": "6 Y (4 at 3.01 and 2 at 3.03 Å)", "S": "6 Y (2 at 2.70 and 4 at 2.78 Å)"}, "lowest_mixture_of_other_formulas": [{"formula": "YTe", "space_group": "P6_3/mmc", "share_of_atoms": 0.5, "formation_energy_eV_per_atom": -1.578, "structure_is_by_analogy": true}, {"formula": "Y2TeS", "space_group": "P6_3/mmc", "share_of_atoms": 0.5, "formation_energy_eV_per_atom": -1.982, "structure_is_by_analogy": true}], "energy_above_that_mixture_meV_per_atom": 54}, "notes_on_the_results": {"notes": ["Through its 4 Te and 2 S, Y1 shares edges with 12 Y, and corners with 6 Y (Y–S/Te–Y 180°). Through its 5 Te and 1 S, Y2 shares edges with 12 Y, and corners with 6 Y (Y–S/Te–Y 180°).", "The YTe in the mixture lies 35 meV per atom below a measured form, which is in space group Fm-3m (COD 9008769).", "No lower state came from starting with parallel spins."], "on_the_method": {"known_error": "On compounds with a large volume per atom in our tests, it missed measured formation enthalpies by 0.06 eV per atom and volumes by 1.7% on average. Its competing phases and elements may have used any of our builds. Put on one zero, their energies agreed within 0.13 meV per atom in nine of ten, but about one magnetic run in fifty ended in another state."}}, "run_times": {"relaxation_and_ground_state": ["The learned potential PET-MAD, first guess at the structure, which DFT may not use (8 atoms): 15 s on 4 vCPUs (AMD EPYC).", "r²SCAN+rVV10 single point, 5 runs (8 atoms): from 13 s (144 k-points, light settings) to 30 s (144 k-points, spin-polarised, light settings) on 4 vCPUs (Intel Xeon), summing to 1.8 min.", "r²SCAN+rVV10 relaxation (8 atoms, 180 k-points, 4 steps): 6 s on 16 vCPUs (AMD EPYC).", "r²SCAN+rVV10 single point with band energies (8 atoms, 240 k-points, bands at 188 k-points): 23 s on 16 vCPUs (Intel Xeon).", "r²SCAN+rVV10 single point with density of states (8 atoms, 105 k-points, 840-point k-mesh for the density of states): 6 s on 16 vCPUs (AMD EPYC).", "r²SCAN+rVV10+SOC single point with density of states (8 atoms, 105 k-points, 840-point k-mesh for the density of states): 15 s on 16 vCPUs (AMD EPYC).", "Together these used 22 vCPU-minutes."]}}